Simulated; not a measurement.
{"material": "amorphous Nb₀.₆Zr₀.₄O₂.₃ on 4H-SiC", "family": "amorphous insulators on GaN and silicon carbide", "design": {"channel": "4H-SiC", "host": "Nb", "guest": "Zr", "share": 0.4, "nitrogen": 0}, "what": "one cell of amorphous Nb₀.₆Zr₀.₄O₂.₃", "formula": "Nb18Zr12O69", "method": "Quenched from the melt with the learned potential PET-MAD, which also gave the vibrations, and relaxed with its cell in r²SCAN (our DFT code). The gap with vibrations is from one snapshot, so its difference from the gap at rest is noisy. A gap is at Γ. It passes over one filled level for every 20 anions, and up to as many empty ones that are spread over fewer than ten atoms. The number of empty levels that are passed over is 0 in r²SCAN, 0 in HSE06, and in dielectric-dependent PBE0 0 at rest and 1 in the snapshot. So those four gaps may not all end on the same level. With no empty level passed over in each, and the same filled ones, the gaps would be 3.71, 4.76, 5.48 and 5.19 eV. Our DFT code is version 0.2.0, and VASP is version 6.6.1, in our patched build r10. PET-MAD gives forces in two ways, as the gradient of its energy and by a quicker direct prediction, which needn't agree with it. This cell was quenched with the gradient, and the glasses in the method's own check against measurements with the direct forces. The optical permittivity is from r²SCAN in VASP.", "check_against_measurements": {"summary": "Barriers for holes were compared with 18 photoemission values from three groups, mostly of simple oxides on GaN. A change of insulator within one group's values was 0.63 eV off, against 1.03 eV for predicting no change, but among the metal oxides alone it was hardly better than predicting no change. Barriers for electrons failed the same check (1.6 eV off, no better than no change), and oxynitrides, the interface's own dipole and the other properties are unchecked.", "properties": {"barrier for holes": {"bar": "missed, with an error in a change of 0.63 eV, where 0.5 was allowed and predicting no change gives 1.03", "least_change_taken_as_resolved": "0.65 eV"}}, "failed": {"barrier for electrons": "an error in a change of 1.63 eV, against a bar of 0.50 and 1.60 for predicting no change"}}, "known_limit": "Against 12 measured cases on GaN and SiC, ten of this method's conduction edges were within about 0.8 eV, as often high as low. MgO's was about 3 eV too low, and that of an oxide of Al and Ti 1.5 eV too high. So a change in the barrier for electrons between insulators was no better than predicting none.", "caveats": ["By our own rule, a cell is partly crystallised if its cations' strongest Bragg peak is over half a perfect crystal's. Glassy ones have 0.15 to 0.4 of it, and some lie between.", "The hybrid's gaps of these glasses can miss those of real films by about 2 eV either way. Silica's is 9.9 eV against a measured 8.9 (Afanas'ev and Stesmans, 2000), and MgO's barriers on GaN are 2.3 eV for holes and 0.1 for electrons, against a measured 1.2 and 2.8 (Supardan and colleagues, 2019)."], "quench_ps": 13.8, "partly_crystallised": false, "density_g_cm3": 4.162, "optical_permittivity_zz": 4.071, "gap_ev": {"r2scan": 3.713, "hse06": 4.758, "dielectric_dependent_pbe0": 5.484, "dielectric_dependent_pbe0_with_vibrations": 5.228}, "cations": {"Nb": {"anions_around": 5.444, "median_bond_angstrom": 1.975}, "Zr": {"anions_around": 5.917, "median_bond_angstrom": 2.107}}, "largest_force_left_ev_angstrom": 0.037, "structure_from_learned_potential": {"lattice_angstrom": [[11.55, 0.0, 0.0], [0.0, 11.55, 0.0], [0.0, 0.0, 11.55]], "sites_fractional": [["O", 0.1256, 0.6924, 0.3936], ["Nb", 0.0204, 0.4944, 0.2304], ["Nb", 0.1921, 0.6785, 0.1034], ["O", 0.0557, 0.3639, 0.6178], ["O", 0.473, 0.4526, 0.7856], ["O", 0.7191, 0.6624, 0.6583], ["O", 0.4538, 0.6533, 0.3777], ["Nb", 0.3929, 0.5177, 0.9141], ["O", 0.0623, 0.4777, 0.8399], ["O", 0.3803, 0.0456, 0.55], ["Zr", 0.8275, 0.1004, 0.7553], ["O", 0.4795, 0.2441, 0.6226], ["O", 0.9383, 0.2481, 0.8291], ["O", 0.0397, 0.6375, 0.1308], ["O", 0.9623, 0.0051, 0.7071], ["Nb", 0.7844, 0.9727, 0.0669], ["O", 0.4226, 0.4498, 0.2711], ["O", 0.6041, 0.3592, 0.9845], ["Zr", 0.2779, 0.1725, 0.6163], ["O", 0.4955, 0.1405, 0.0883], ["O", 0.5673, 0.3335, 0.4049], ["Nb", 0.9667, 0.7156, 0.4349], ["O", 0.359, 0.6493, 0.8042], ["O", 0.1358, 0.2541, 0.9284], ["Zr", 0.4712, 0.9594, 0.0108], ["O", 0.8911, 0.189, 0.5909], ["O", 0.9306, 0.584, 0.3247], ["O", 0.9235, 0.4125, 0.1331], ["Zr", 0.7534, 0.4095, 0.0837], ["O", 0.9117, 0.6247, 0.552], ["Nb", 0.6146, 0.2011, 0.9812], ["O", 0.9845, 0.1561, 0.3827], ["O", 0.47, 0.2057, 0.8641], ["O", 0.7839, 0.8193, 0.0472], ["O", 0.0727, 0.0343, 0.9501], ["O", 0.2928, 0.7204, 0.5837], ["O", 0.1904, 0.0481, 0.244], ["Nb", 0.4852, 0.9332, 0.4895], ["O", 0.2652, 0.0903, 0.7797], ["O", 0.83, 0.7885, 0.3594], ["O", 0.2784, 0.521, 0.4457], ["Zr", 0.571, 0.3226, 0.7422], ["Nb", 0.7322, 0.9148, 0.3791], ["O", 0.5344, 0.8166, 0.0808], ["O", 0.0107, 0.862, 0.493], ["Zr", 0.2633, 0.3872, 0.3275], ["Nb", 0.7574, 0.5339, 0.5696], ["O", 0.5875, 0.0744, 0.4698], ["Zr", 0.2071, 0.951, 0.9005], ["O", 0.7364, 0.9839, 0.2228], ["O", 0.5621, 0.8991, 0.3308], ["Nb", 0.0775, 0.3411, 0.7865], ["O", 0.0505, 0.2296, 0.1433], ["O", 0.7632, 0.2205, 0.0564], ["Zr", 0.6503, 0.8179, 0.702], ["O", 0.3854, 0.8912, 0.8738], ["O", 0.7551, 0.5582, 0.0065], ["O", 0.6202, 0.7618, 0.861], ["O", 0.5865, 0.6506, 0.2075], ["O", 0.2568, 0.5843, 0.9934], ["Zr", 0.9872, 0.0275, 0.5447], ["Nb", 0.289, 0.6766, 0.4272], ["O", 0.0712, 0.376, 0.3606], ["Zr", 0.649, 0.6914, 0.0142], ["O", 0.7241, 0.9664, 0.7259], ["Nb", 0.3382, 0.7853, 0.7312], ["O", 0.1942, 0.8474, 0.7591], ["Zr", 0.9814, 0.1677, 0.9851], ["Nb", 0.5584, 0.521, 0.3105], ["O", 0.1901, 0.8182, 0.0232], ["Nb", 0.3459, 0.1129, 0.19], ["Nb", 0.9715, 0.3022, 0.4959], ["Nb", 0.4918, 0.2111, 0.4558], ["O", 0.1859, 0.498, 0.2103], ["O", 0.6743, 0.4395, 0.2265], ["O", 0.2935, 0.7134, 0.2319], ["O", 0.5042, 0.5801, 0.0008], ["Nb", 0.0423, 0.1087, 0.2385], ["O", 0.8564, 0.4061, 0.4842], ["O", 0.4304, 0.1185, 0.3208], ["Zr", 0.4615, 0.7867, 0.2444], ["O", 0.8532, 0.0516, 0.9271], ["O", 0.2482, 0.3045, 0.7445], ["O", 0.6413, 0.0142, 0.9869], ["O", 0.655, 0.5519, 0.4512], ["Nb", 0.3031, 0.2204, 0.8926], ["O", 0.9391, 0.032, 0.1374], ["O", 0.6449, 0.8568, 0.5178], ["O", 0.2843, 0.2597, 0.2032], ["O", 0.3035, 0.0851, 0.0004], ["O", 0.3236, 0.269, 0.4595], ["O", 0.3686, 0.8512, 0.4079], ["O", 0.1286, 0.1322, 0.5551], ["O", 0.6854, 0.2052, 0.8209], ["O", 0.6986, 0.416, 0.6636], ["O", 0.8267, 0.0083, 0.4591], ["O", 0.4766, 0.8516, 0.6496], ["O", 0.3415, 0.3675, 0.9614], ["O", 0.3834, 0.9421, 0.1612]]}, "structure_after_r2scan": {"lattice_angstrom": [[11.821, -0.267, -0.011], [-0.267, 11.354, 0.226], [-0.011, 0.226, 11.517]], "sites_fractional": [["O", 0.1292, 0.698, 0.3999], ["Nb", 0.0153, 0.4956, 0.2274], ["Nb", 0.2034, 0.6664, 0.1051], ["O", 0.0571, 0.3679, 0.6116], ["O", 0.4783, 0.4551, 0.785], ["O", 0.7233, 0.6695, 0.6534], ["O", 0.4531, 0.6494, 0.3828], ["Nb", 0.4029, 0.5125, 0.9171], ["O", 0.0922, 0.478, 0.8321], ["O", 0.3806, 0.045, 0.5488], ["Zr", 0.8251, 0.1071, 0.7556], ["O", 0.4815, 0.2492, 0.6231], ["O", 0.953, 0.2471, 0.8258], ["O", 0.0471, 0.6323, 0.1187], ["O", 0.9454, 0.9987, 0.7118], ["Nb", 0.7765, 0.9874, 0.0758], ["O", 0.4168, 0.4551, 0.2686], ["O", 0.6196, 0.3623, 0.9572], ["Zr", 0.2783, 0.1683, 0.6121], ["O", 0.4859, 0.1443, 0.0872], ["O", 0.5616, 0.3473, 0.4048], ["Nb", 0.9725, 0.7213, 0.4298], ["O", 0.3695, 0.647, 0.807], ["O", 0.1464, 0.246, 0.9216], ["Zr", 0.4596, 0.9588, 0.0084], ["O", 0.8891, 0.1894, 0.5923], ["O", 0.9369, 0.5923, 0.3184], ["O", 0.9103, 0.4104, 0.1414], ["Zr", 0.7462, 0.4148, 0.0833], ["O", 0.9165, 0.6306, 0.5521], ["Nb", 0.6119, 0.1985, 0.9828], ["O", 0.9863, 0.1561, 0.3856], ["O", 0.4689, 0.1994, 0.8623], ["O", 0.7691, 0.8315, 0.0618], ["O", 0.0686, 0.0151, 0.9384], ["O", 0.2963, 0.712, 0.586], ["O", 0.1846, 0.0465, 0.2441], ["Nb", 0.4855, 0.9364, 0.4873], ["O", 0.2658, 0.083, 0.7772], ["O", 0.8292, 0.7884, 0.363], ["O", 0.27, 0.514, 0.4436], ["Zr", 0.5744, 0.3267, 0.7475], ["Nb", 0.7325, 0.9103, 0.3829], ["O", 0.5127, 0.8082, 0.0732], ["O", 0.0126, 0.8744, 0.4773], ["Zr", 0.2642, 0.3862, 0.3203], ["Nb", 0.7605, 0.5428, 0.5674], ["O", 0.5848, 0.084, 0.4716], ["Zr", 0.2038, 0.9389, 0.893], ["O", 0.7387, 0.9983, 0.2323], ["O", 0.5637, 0.9044, 0.3305], ["Nb", 0.0931, 0.3409, 0.7778], ["O", 0.0556, 0.2295, 0.1393], ["O", 0.7393, 0.2162, 0.0777], ["Zr", 0.6472, 0.8184, 0.7034], ["O", 0.3821, 0.8917, 0.8666], ["O", 0.7564, 0.5723, 0.0134], ["O", 0.6183, 0.7573, 0.8631], ["O", 0.5899, 0.6615, 0.2143], ["O", 0.2748, 0.579, 0.0004], ["Zr", 0.9809, 0.0287, 0.5503], ["Nb", 0.2884, 0.6734, 0.4297], ["O", 0.0642, 0.3784, 0.3579], ["Zr", 0.6444, 0.6951, 0.0231], ["O", 0.7156, 0.9728, 0.7262], ["Nb", 0.3392, 0.7828, 0.731], ["O", 0.1949, 0.8343, 0.7556], ["Zr", 0.999, 0.1546, 0.9801], ["Nb", 0.5552, 0.5233, 0.3144], ["O", 0.2057, 0.8119, 0.0243], ["Nb", 0.3448, 0.1103, 0.1933], ["Nb", 0.9676, 0.3104, 0.4927], ["Nb", 0.4898, 0.2159, 0.4599], ["O", 0.1812, 0.4964, 0.2071], ["O", 0.6566, 0.4449, 0.2165], ["O", 0.2961, 0.7076, 0.2366], ["O", 0.5135, 0.5641, 0.0102], ["Nb", 0.0419, 0.1072, 0.2423], ["O", 0.8558, 0.4117, 0.4842], ["O", 0.4252, 0.1174, 0.3259], ["Zr", 0.4621, 0.788, 0.2472], ["O", 0.8471, 0.0656, 0.9346], ["O", 0.2562, 0.3017, 0.7364], ["O", 0.6308, 0.0149, 0.9929], ["O", 0.6618, 0.5583, 0.4466], ["Nb", 0.3079, 0.2122, 0.8876], ["O", 0.9409, 0.0298, 0.1376], ["O", 0.6373, 0.857, 0.5182], ["O", 0.2848, 0.2574, 0.2006], ["O", 0.2989, 0.0741, 0.9981], ["O", 0.3245, 0.2677, 0.4562], ["O", 0.371, 0.8499, 0.4076], ["O", 0.126, 0.1298, 0.5661], ["O", 0.683, 0.2003, 0.8212], ["O", 0.7035, 0.42, 0.6654], ["O", 0.8222, 0.0038, 0.4674], ["O", 0.4766, 0.853, 0.6497], ["O", 0.3469, 0.3576, 0.9612], ["O", 0.3829, 0.9412, 0.1667]]}, "run_times": ["r²SCAN and HSE06 on the channel's crystal in our DFT code (8 atoms): 8 s on 16 vCPUs (Intel Xeon).", "melt and quench of the insulator on the channel with PET-MAD, 10 runs (279 atoms): 775 to 1,324 s each on 16 vCPUs (AMD EPYC, Intel Xeon).", "r²SCAN relaxation of the stack in our DFT code, 10 runs (375 atoms): 200 to 402 s each on 16 vCPUs (AMD EPYC, Intel Xeon).", "melt, quench and vibrations of the glass with PET-MAD, on its energy's gradient, 6 runs (99 atoms): 1,923 to 4,288 s each on 4 vCPUs (AMD EPYC, Intel Xeon).", "r²SCAN relaxation of the glass in our DFT code, 6 runs (99 atoms): 137 to 793 s each on 16 vCPUs (AMD EPYC).", "levels of the glass in our DFT code, once with HSE06 and twice with dielectric-dependent PBE0, 6 runs (99 atoms): 227 to 463 s each on 16 vCPUs (AMD EPYC)."]}